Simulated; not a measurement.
{"property": "migration barrier of a dopant or an impurity", "host": "Ni", "host_structure": "fcc", "guest": "C", "defect": "interstitial C", "definition": "The highest point of the lowest path that was found on which the guest can travel without end in at least one direction, counted from the defect's lowest form (a form is a relaxed local minimum). As for diffusion in equilibrium, the path needn't pass through that form, though a guest that starts there has to get out of it first. The guest may take a host atom's site while that atom stays beside it (within 3.3 Å for the lowest form, unless the path has a lower one, and about 4.7 Å on the way). It leaves out the energy to form the defect, and any trapping at others.", "method": "Plane-wave PAW DFT in our DFT code, on the host's r²SCAN lattice, with the supercell fixed and all atoms free. Forms were relaxed from many starts and joined by climbing-image elastic bands, in r²SCAN at 420 eV, in 108 sites with 2×2×2 k-points. In all it took 8 relaxations and 5 bands in r²SCAN. r²SCAN's barrier is from single points on the deciding structures, at 520 eV with 5×5×5 k-points. The moments were free, from one start in which none was reversed. There is no zero-point, thermal, spin–orbit or added dispersion term.", "known_errors": "r²SCAN missed 13 measured barriers of H, C, N and O in elemental metals by 0.18 eV on average (at worst 0.60 too high). No compound was checked. The search can miss a lower form or path. A second one, with other random starts and twice the effort, moved 3 of 97 barriers by over 0.1 eV. VASP, on the same structures, came within 0.02 eV of 18 r²SCAN barriers of closed-shell defects in hosts with a gap, on average, and 0.11 at worst.", "migration_barrier_eV": {"r2SCAN": 1.62}, "r2SCAN_barrier_is_for_travel": "in all three dimensions", "directions": {"about": "These are r²SCAN's as relaxed, and those by extent count from form A. Directions and planes are in the conventional cell, and stand for their equivalents, which together may span more dimensions than one path does. All but the lowest had a lighter search, and so are upper bounds.", "r2SCAN_barriers_by_extent_of_travel_eV": {"in all three dimensions": 1.67}}, "path": {"about": "Structures and energies here are r²SCAN's as relaxed, before the final single points, and energies count from form A. A letter stands for all of a form's copies by symmetry, and a hop may be taken either way. Up to five of the lowest forms are listed, with those on the path. Other atoms than those named may lie well off their sites.", "forms": {"A": {"r2SCAN_energy_eV": 0.0, "is": "C between the sites. Nearest to the guest are 6 Ni at 1.83 Å."}, "B": {"r2SCAN_energy_eV": 1.67, "is": "C between the sites. Nearest to the guest are 4 Ni at 1.72 Å."}}, "hops": [{"hop": 1, "between": ["A", "A"], "largest_moves": "C by 2.5 Å", "r2SCAN_energies_along_it_eV": [0.0, 0.24, 1.05, 1.65, 1.67, 1.67, 1.42, 0.42, 0.0], "is_the_highest": true, "its_moments_or_occupations_change_on_the_way": true}], "a_sequence_of_hops_that_repeats": [1], "at_the_highest_saddle": "Nearest to the guest are 4 Ni at 1.71 to 1.77 Å."}, "r2SCAN_as_relaxed_by_sites_in_the_supercell_eV": {"108": 1.67}, "structures": {"about": "The cells are the host's r²SCAN ones. The atoms are those within 4.5 Å of the guest, in Å from it, as r²SCAN relaxed them. The saddle needn't lie beside the lowest form.", "space_group": "Fm-3m (225)", "conventional_cell_ang": [[3.478, 0.0, 0.0], [0.0, 3.478, 0.0], [0.0, 0.0, 3.478]], "supercell_ang": [[0.0, -10.433, 0.0], [-10.433, 0.0, 0.0], [0.0, 0.0, -10.433]], "lowest_form": ["C 0.00 0.00 0.00", "Ni 0.00 0.00 1.83", "Ni 0.00 1.83 0.00", "Ni 1.83 0.00 0.00", "Ni 0.00 0.00 -1.83", "Ni -1.83 0.00 0.00", "Ni 0.00 -1.83 0.00", "Ni 1.77 1.77 1.77", "Ni -1.77 1.77 1.77", "Ni 1.77 -1.77 1.77", "Ni -1.77 -1.77 1.77", "Ni 1.77 -1.77 -1.77", "Ni 1.77 1.77 -1.77", "Ni -1.77 1.77 -1.77", "Ni -1.77 -1.77 -1.77", "Ni 0.00 3.49 1.75", "Ni 3.49 0.00 1.75", "Ni -3.49 0.00 1.75", "Ni 1.75 0.00 3.49", "Ni 0.00 -3.49 1.75", "Ni -1.75 3.49 0.00", "Ni 3.49 1.75 0.00", "Ni 1.75 0.00 -3.49", "Ni 1.75 3.49 0.00", "Ni 0.00 1.75 3.49", "Ni -3.49 1.75 0.00", "Ni 0.00 1.75 -3.49", "Ni 0.00 -1.75 -3.49", "Ni -3.49 0.00 -1.75", "Ni -1.75 0.00 -3.49", "Ni 1.75 -3.49 0.00", "Ni 0.00 3.49 -1.76", "Ni -3.49 -1.76 0.00", "Ni -1.76 0.00 3.49", "Ni 3.49 -1.76 0.00", "Ni 3.49 0.00 -1.76", "Ni -1.75 -3.49 0.00", "Ni 0.00 -3.49 -1.75", "Ni 0.00 -1.76 3.49"], "highest_saddle": ["C 0.00 0.00 0.00", "Ni 0.89 0.91 -1.14", "Ni 0.89 -1.14 0.91", "Ni -1.15 0.90 0.90", "Ni -1.03 -1.02 -1.02", "Ni 2.51 0.77 0.77", "Ni 0.76 2.52 0.77", "Ni 0.76 0.77 2.52", "Ni 2.52 -0.98 -0.98", "Ni -0.99 2.53 -0.98", "Ni -0.99 -0.98 2.53", "Ni 0.78 -0.98 -2.74", "Ni 0.78 -2.74 -0.98", "Ni -0.99 0.79 -2.74", "Ni -0.99 -2.74 0.79", "Ni -2.75 0.79 -0.98", "Ni -2.75 -0.98 0.79", "Ni 2.55 2.56 -0.99", "Ni 2.55 -0.99 2.56", "Ni -1.00 2.56 2.56", "Ni 2.56 0.78 -2.77", "Ni 2.56 -2.77 0.78", "Ni 0.77 2.57 -2.77", "Ni 0.77 -2.77 2.57", "Ni -2.78 2.57 0.78", "Ni -2.78 0.78 2.57", "Ni -0.98 -2.72 -2.72", "Ni -2.73 -0.97 -2.72", "Ni -2.73 -2.72 -0.97", "Ni 2.50 2.51 2.51", "Ni 4.24 0.77 -0.97", "Ni 4.24 -0.97 0.77", "Ni 0.76 4.25 -0.97", "Ni 0.76 -0.97 4.25", "Ni -0.98 4.25 0.77", "Ni -0.98 0.77 4.25"]}, "warnings_in_any_run_including_those_set_aside": {"cutoff_below_recommended": "The cutoff of 420 eV is below the recommended 500 eV.", "lost_moment": "An atom or the cell lost its initial magnetic moment.", "neb_electronic_states": "The barrier may be based on energies from two different electronic states."}, "run_times": ["a stretch of the search, which is many r²SCAN relaxations and elastic bands, in our DFT code, 2 runs (109 atoms): 1,279 to 7,225 s each on 32 vCPUs (AMD EPYC).", "r²SCAN single point, at the higher cutoff and on the finer mesh, in our DFT code, 2 runs (109 atoms): 208 to 260 s each on 16 vCPUs (AMD EPYC).", "r²SCAN single point, at the higher cutoff and on the finer mesh, in our DFT code, 4 runs (109 atoms): 709 to 1,125 s each on 32 vCPUs (AMD EPYC)."]}